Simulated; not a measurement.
{"formula": "SrSiO3", "space_group": "P2_12_12_1", "property": "band gap under pressure", "method": {"name": "r²SCAN, from cells of slightly less and more volume with the shape and atoms relaxed, at 0 K", "program": "dft", "known_error": "In our tests of r²SCAN on nine mostly stiff crystals without moments, the gap's dE/d ln V was on average 1.0 eV from the measured one and its dE/dP 7 meV per GPa, though a soft crystal's error per GPa can be many times that."}, "notes": ["The remaining notes are on the crystal's structure and ground state.", "The gap in r²SCAN is typically 20 to 30% too narrow, by our tests."], "caution": "The crystal's structure or ground state is in some doubt; see the notes after the results.", "values": {"gap_slope_with_pressure_meV_per_GPa": 82.6, "gap_slope_with_log_volume_eV": -5.3, "least_direct_gap_slope_with_log_volume_eV": -6.08, "hydrostatic_bulk_modulus_GPa": 64.2}, "measured": ["Measured on SrSiO3 (Pm-3m): bulk modulus 211 GPa (diamond-anvil cell P-V data)."], "structure": {"cell": {"a": 4.415, "b": 5.367, "c": 11.998}, "sites": [["Sr", "4a", 0.2197, 0.1797, 0.3613], ["Si", "4a", 0.1724, 0.8109, 0.5759], ["O", "4a", 0.1947, 0.2812, 0.9521], ["O", "4a", 0.2342, 0.1035, 0.5886], ["O", "4a", 0.2519, 0.6266, 0.6761]], "relaxed_in": "r²SCAN", "starting_structure": "a calculated one from the Open Quantum Materials Database"}, "ground_state": {"method": "r²SCAN", "program": "dft", "energy_above_hull_meV_per_atom": 45, "band_gap_eV": 5.44, "magnetic_order": "none"}, "notes_on_the_results": {"notes": ["With 2% less and more volume (steps of 0.02 in ln V), and the shape and atoms relaxed, the pressure changes by +1.35 and −1.21 GPa, which is a bulk modulus of 64.2 GPa. Each 1% of volume changes a by 0.32%, b by 0.30% and c by 0.38%.", "The r²SCAN gap changes by +107 meV when squeezed and by −106 meV when stretched, so dE/d ln V is −5.30 eV and dE/dP is 82.6 meV per GPa.", "The least direct gap changes by +122 meV when squeezed and by −122 meV when stretched, so its dE/d ln V is −6.08 eV and its dE/dP is 94.8 meV per GPa.", "The remaining notes are on the crystal's structure and ground state.", "The crystal lies 45 meV per atom above another structure of this formula, a measured one (COD 2006166) in space group C2/c."]}, "run_times": {"this_property": ["r²SCAN relaxation in a fixed cell, 6 runs (20 atoms, 168 k-points): from 13 s (2 steps) to 28 s (5 steps) on 16 vCPUs (AMD EPYC), summing to 2.1 min.", "r²SCAN single point with band energies, 3 runs (20 atoms, 40 k-points, bands at 34 k-points): 8 to 12 s each on 16 vCPUs (AMD EPYC), summing to 30 s.", "Together these used 42 vCPU-minutes."]}}